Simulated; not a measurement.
{"formula": "Ba3Ga4Si2", "space_group": "C2/m", "property": "surface energy and work function", "of": {"face": "(0 0 1)", "termination": "Ga, with Ba at 0.48 Å and Si at 1.00 Å beneath it as cut"}, "method": {"name": "r²SCAN on a slab", "program": "dft", "known_error": "In our r²SCAN tests, work functions were 0.2 eV too low on average and up to 0.7 (37 faces of 16 crystals), and five elements' mean surface energies within 21% of measurement; compounds' are untested."}, "notes": ["The surface stress is rough: in our test on one face of a metal, it went from 0.8 to 1.9 N/m with the mesh and the thickness.", "The cut breaks 14.6 Ba–Ga (3.61 Å), 7.3 Ba–Ba (4.25 Å), 7.3 Ba–Si (3.58 Å) and 3.7 Ga–Ga (2.48 Å) bonds per nm², for the two new faces together.", "The slab is bare and stoichiometric. A learned potential (PET-OMat) chose its cut and starting positions, from which r²SCAN relaxed it. A reconstruction may have been missed, and no other thickness was tried."], "values": {"surface_energy_J_per_m2": 0.64, "work_function_eV": 2.96, "tensile_surface_stress_averaged_over_directions_N_per_m": 0.6, "outer_atoms_move_out_from_slab_middle_A": {"Ga": -0.21}}, "structure": {"cell": {"a": 12.694, "b": 4.308, "c": 9.047, "beta": 91.33}, "sites": [["Ba", "2a", 0, 0, 0], ["Ba", "4i", 0.3305, 0, 0.3343], ["Ga", "4i", 0.0534, 0, 0.3869], ["Ga", "4i", 0.2748, 0, 0.9434], ["Si", "4i", 0.388, 0, 0.7232]], "relaxed_in": "r²SCAN", "starting_structure": "a calculated one from the Alexandria database", "slab": {"atoms": 18, "thickness_A": 18.1, "surface_cell": {"a": 4.31, "b": 6.7, "gamma": 108.7}}}, "ground_state": {"method": "r²SCAN", "program": "dft", "energy_above_hull_meV_per_atom": 1, "magnetic_order": "none"}, "run_times": {"this_property": ["The learned potential PET-OMat, first guess at the structure, which DFT may not use (9 atoms): 7 s on 4 vCPUs (AMD EPYC).", "The learned potential PET-OMat, screening and relaxations of candidate slabs, 3 runs (at most 112 atoms): from 44 s (1 face) to 2.8 min (15 faces) on 16 vCPUs, summing to 4.7 min.", "r²SCAN relaxation in a fixed cell, 6 runs (cell with vacuum): from 21 s (18 atoms, 81 k-points, 5 steps) to 2.0 min (27 atoms, 36 k-points, 8 steps) on 16 vCPUs, summing to 7.0 min.", "r²SCAN single point, 10 runs: from 18 s (18 atoms, 169 k-points, cell with vacuum) to 2.0 min (27 atoms, 65 k-points, cell with vacuum) on 16 vCPUs, summing to 6.7 min.", "Together these used 4.9 vCPU-hours.", "These runs were for 6 cuts of its faces together."]}}